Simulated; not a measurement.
{"defect": "Al in place of Hf", "place": "10.5 Å from the electrode's outer plane at interface 2, in the monoclinic HfO₂", "stack": "monoclinic HfO₂(010) between Pt(111) electrodes", "series": ["Al in place of the oxide's cation, in a stack of monoclinic HfO₂(010) between Pt(111) electrodes, by its depth", "Impurities in place of the oxide's cation in the middle of the oxide, in a stack of monoclinic HfO₂(010) between Pt(111) electrodes, by the element", "Al in place of the oxide's cation in the middle of the oxide, for monoclinic HfO₂ between electrodes, by the electrode"], "model": "The clean cell has 248 atoms and an area of 107 Å², with sides of 11.0 and 10.2 Å. It repeats the electrode and the oxide with no vacuum, so it's a shorted capacitor with two interfaces, whose outer planes of metal are 21.2 Å apart. The electrode is 5 atomic planes of fcc Pt(111). It's strained by +2.0% and −2.7% in the plane, to fit the oxide, which has r²SCAN's lattice. The oxide has its exact formula, with no further oxygen for the electrode. From interface 1 to 2, its planes of 8 cations have 8, 16, 16, 16, 16, 16, 16 and 8 O atoms before, between and after them. The learned potential PET-MAD annealed its faces from 2200 K, with springs that kept the electrode whole and the layers from mixing. r²SCAN took the lowest of 3 such stacks, tried 28 local disturbances on it (none of the last round lowered it by over 0.06 eV), and relaxed its atoms and period. It is one model, and a real interface has many structures.", "method": "Plane-wave PAW DFT, with waves that fade out about a cutoff of 510 eV and end at 561, a shifted 2×2×1 k-mesh and 0.2 eV of Gaussian smearing, extrapolated to none. The meta-GGA r²SCAN and the screened hybrid HSE06 each relaxed all the atoms, and the meta-GGA LAK is a single point on r²SCAN's structures. Each functional's last run had a search for lower electronic states, and a free spin unless a note says otherwise. A hybrid gives the oxide the widest gap of these, and is the least suited to the metal. The learned potential PET-MAD relaxed 14 starts at this site. r²SCAN relaxed 4 of the resulting forms, and then the lowest with its ions moved as for a higher and a lower charge. HSE06 began from r²SCAN's lowest, from any near rival of another charge, and with those moves if a level lay near the Fermi level. Before r²SCAN's lowest form was chosen, another learned potential relaxed 64 distortions of the best so far, which gave no new form to try. The lattice is the clean stack's. Every formation energy includes r²SCAN's step to a 4×4×1 mesh, which is −0.01 eV. The oxide's band edges are its bulk's in the same functional, lined up by the potential at its inner atoms. The cell is neutral, so any charge on the defect comes from the electrodes, whose Fermi level sets it. Every value is for this cell's 9.4 × 10¹³ defects per cm², with no correction to a lone defect. Inside the oxide that density favours smaller charges, lowers a positive defect's levels and raises a negative one's. No value has vibrations or temperature.", "known_errors": "Against 10 measured barriers for electrons, in stacks with stoichiometric interfaces, HSE06 was 1.34 eV off on average (42% of their size), mostly too low. That failed our check, as it did no better between like cases than predicting no change. Against 8 measured barriers for electrons, in stacks with oxidised interfaces, HSE06 was 0.80 eV off on average (25% of their size), mostly too low. That failed our check, as it did no better between like cases than predicting no change. A defect's shift of the barrier had the measured sign in 9 of 9 cases in HSE06, as a median over sites, though 7 of those medians were under 0.1 eV. No formation energy or size of a shift was checked. Where this model's barriers differ from a real gate's, a defect inside the oxide can take another charge there, and its energy differs by about its charge times that. In r²SCAN, doubling the cell's area (at one k-point) lowered the formation energies of charged defects inside the oxide by 0.07 to 0.21 eV in HfO₂ (four cases, averaging 3.5% of their mean size) and by 0.4 to 0.5 eV in SiO₂ (three, 23%). It moved two in amorphous Al₂O₃ by −0.1 and +0.7 eV, the second of which had rebuilt the small cell's glass, and two at an interface by up to 0.06 eV. A harder search, from other random starts, agreed within 0.02 eV in 22 of 23 sampled cases, and lowered one O vacancy in a glass by 1.4 eV (23%). Both used only PET-MAD. Further starts from another learned potential lowered 5 of 50 cases by over 0.1 eV, by a median of 0.4 eV (19%) and up to 4.8, and the method says whether this case had those. No search annealed, so a lower form can still be missed, above all in a glass.", "notes": ["With a free spin HSE06 makes a false magnet of this electrode (0.34 μB on its average atom), so its values here have no spin.", "With a free spin LAK makes a false magnet of this electrode (0.29 μB on its average atom), so its values here have no spin."], "conventions": "A formation energy exchanges atoms with fcc Al and hcp Hf. A solid element has its r²SCAN structure and no spin, and a hybrid's energy for a metal is a doubtful zero. Edges and peaks count from the Fermi level, and the near atoms' places from the defect, with z rising through the oxide from interface 1 to 2. The barrier runs from the Fermi level to the oxide's conduction edge, and HSE06's is for its own relaxed stack. The bands' shift fades towards a far electrode because the two are shorted. A peak is one in the density of Kohn–Sham states on the oxide's atoms near the defect, between −5 and +2.8 eV, and isn't a charge transition level. An orbital of both spins that lay wholly on those atoms would count as two states. The defect's charge state counts from the clean site, and is inferred from the count of electrons, the spin and the electrode's gain of Bader electrons, where those agree. Other charge states are given if they were found within 0.7 eV in r²SCAN, or 0.35 in HSE06. The electrode's gain is a tenth to four fifths of the charge, since the oxide's polarisation offsets part of it, and its outer layer can take part.", "the_site_in_the_clean_stack_in_r²SCAN": [{"atom": "Hf167", "bonds_angstrom": ["O 2.03", "O 2.06", "O 2.14", "O 2.15", "O 2.16", "O 2.24", "O 2.24"], "bader_charge": 2.73}], "formation_energy_eV": {"HSE06": 3.38, "LAK": 3.23, "r²SCAN": 3.27}, "inferred_charge_state": {"HSE06": "−1", "LAK": "−1", "r²SCAN": "−1"}, "electron_barrier_of_the_clean_interface_eV": {"HSE06": 2.51, "LAK": 2.23, "r²SCAN": 2.11}, "agreement_of_the_functionals": {"formation_energy": "the same sign in all, with a spread of 0.15 eV, or 5% of its mean size"}, "relaxed_structure": {"HSE06": {"bonds_angstrom": {"Al249": {"O157": 1.85, "O181": 1.92, "O172": 1.92, "O178": 2.08, "O155": 2.09, "O151": 2.12}}, "largest_move_of_a_host_atom_angstrom": {"within 5 Å": 0.34, "beyond": 0.1}, "near_atoms_angstrom": {"Al249": [0.0, 0.0, 0.0], "O157": [-0.61, -1.42, -1.02], "O181": [0.59, -1.16, 1.41], "O172": [-1.78, -0.08, 0.73], "O178": [-0.16, 1.74, 1.14], "O155": [1.69, 0.27, -1.21], "O151": [-0.61, 1.42, -1.45], "O175": [2.38, 0.79, 1.3], "Hf162": [-2.62, -1.58, -0.35], "Hf188": [-2.09, 1.27, 2.19], "Hf164": [-1.0, 3.21, -0.34], "Hf142": [1.31, 1.99, -2.43], "Hf185": [2.56, -1.09, 2.13], "O148": [-2.98, -0.23, -1.82], "Hf190": [1.34, 2.05, 2.61], "O158": [0.99, 3.42, -1.04], "O145": [1.76, -2.7, -1.84]}}, "r²SCAN": {"bonds_angstrom": {"Al249": {"O157": 1.85, "O181": 1.92, "O172": 1.93, "O155": 2.08, "O178": 2.08, "O151": 2.1}}, "largest_move_of_a_host_atom_angstrom": {"within 5 Å": 0.34, "beyond": 0.11}}}, "electrons": {"HSE06": {"oxide_edges_nearest_the_defect_in_the_clean_stack_eV": {"valence": -3.1, "conduction": 2.58}, "those_edges_as_the_layer_of_defects_shifts_them_eV": {"valence": -2.76, "conduction": 2.92}, "peaks_that_it_adds_in_that_gap": "none found", "bader_electrons_gained_by_the_electrode": -0.41, "bader_charges": {"Al249": 2.59, "O157": -1.45, "O181": -1.46, "O172": -1.44, "O178": -1.48, "O155": -1.47, "O151": -1.45}, "their_changes_from_the_clean_stack": {"O157": -0.09, "O181": -0.1, "O172": -0.08, "O178": -0.06, "O155": -0.06, "O151": -0.04}, "shift_of_the_oxide's_bands_eV_by_distance_from_that_interface": {"4 Å": 0.19, "7 Å": 0.3, "11 Å": 0.35, "14 Å": 0.25, "17 Å": 0.14}}, "LAK": {"oxide_edges_nearest_the_defect_in_the_clean_stack_eV": {"valence": -2.5, "conduction": 2.31}, "those_edges_as_the_layer_of_defects_shifts_them_eV": {"valence": -2.18, "conduction": 2.63}, "peaks_that_it_adds_in_that_gap": "none found", "bader_electrons_gained_by_the_electrode": -0.42, "bader_charges": {"Al249": 2.6, "O157": -1.45, "O181": -1.47, "O172": -1.44, "O155": -1.47, "O178": -1.48, "O151": -1.46}, "their_changes_from_the_clean_stack": {"O157": -0.09, "O181": -0.11, "O172": -0.07, "O155": -0.06, "O178": -0.06, "O151": -0.04}, "shift_of_the_oxide's_bands_eV_by_distance_from_that_interface": {"4 Å": 0.17, "7 Å": 0.28, "11 Å": 0.32, "14 Å": 0.24, "17 Å": 0.13}}, "r²SCAN": {"oxide_edges_nearest_the_defect_in_the_clean_stack_eV": {"valence": -2.4, "conduction": 2.18}, "those_edges_as_the_layer_of_defects_shifts_them_eV": {"valence": -2.09, "conduction": 2.5}, "peaks_that_it_adds_in_that_gap": "none found", "bader_electrons_gained_by_the_electrode": -0.38, "bader_charges": {"Al249": 2.6, "O157": -1.43, "O181": -1.45, "O172": -1.42, "O155": -1.45, "O178": -1.46, "O151": -1.44}, "their_changes_from_the_clean_stack": {"O157": -0.09, "O181": -0.11, "O172": -0.08, "O155": -0.07, "O178": -0.07, "O151": -0.04}, "spin_on_the_near_atoms_muB": 0.0, "shift_of_the_oxide's_bands_eV_by_distance_from_that_interface": {"4 Å": 0.17, "7 Å": 0.28, "11 Å": 0.32, "14 Å": 0.23, "17 Å": 0.13}}}, "run_times": ["search of the defect's forms with the learned potential PET-MAD (248 atoms): 164 s on 16 vCPUs (AMD EPYC).", "relaxation with r²SCAN (248 atoms): 144 s on 16 vCPUs (AMD EPYC).", "single point with r²SCAN, 2 runs (248 atoms): 320 to 810 s each on 32 vCPUs (AMD EPYC).", "relaxation with r²SCAN, 6 runs (248 atoms): 605 to 1,982 s each on 32 vCPUs (AMD EPYC, AMD EPYC 9755, Intel Xeon).", "relaxations with a learned potential, and not DFT (248 atoms): 13 s on one shared H100.", "single point with r²SCAN, 2 runs (248 atoms): 24 to 63 s each on one H100.", "single point with HSE06, 3 runs (248 atoms): 94 to 614 s each on one H200.", "relaxation with HSE06 (248 atoms): 46 s on one H200.", "relaxation with HSE06 (248 atoms): 33 s on one H100.", "single point with HSE06 (248 atoms): 103 s on one H100.", "single point with LAK (248 atoms): 2,996 s on 32 vCPUs (AMD EPYC).", "single point with LAK (248 atoms): 590 s on 16 vCPUs (AMD EPYC).", "single point with LAK (248 atoms): 34 s on one H100."]}